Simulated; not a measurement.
{"formula": "CuTe2", "space_group": "Pa-3", "property": "surface energy and work function", "of": {"face": "(2 1 0)", "terminations": ["1.5 Te (out of 2 Te), with Cu at 0.38 Å beneath it as cut", "0.5 Te (out of 2 Te), with Cu at 1.08 Å, 2 Te at 2.18 Å and Cu at 2.56 Å beneath it as cut"]}, "method": {"name": "r²SCAN on a slab", "program": "dft", "known_error": "In our r²SCAN tests, work functions were 0.2 eV too low on average and up to 0.7 (37 faces of 16 crystals), and five elements' mean surface energies within 21% of measurement; compounds' are untested."}, "notes": ["The surface stress is rough: in our test on one face of a metal, it went from 0.8 to 1.9 N/m with the mesh and the thickness.", "The cut shares one plane's atoms unevenly between the two sides, and a face that ends in a whole plane can have very different values.", "The cut breaks 11.2 Cu–Te (2.76 Å) and 1.0 Te–Te (2.78 Å) bonds per nm², for the two new faces together.", "The slab's two sides differ, so its energy and stress are their means, and any pair of numbers is in the order of the terminations.", "The slab is bare and stoichiometric. A learned potential (PET-OMat) chose its cut and starting positions, from which r²SCAN relaxed it, with its middle held. A reconstruction may have been missed, and no other thickness was tried.", "The values leave out spin–orbit coupling.", "The remaining notes are on the crystal's structure and ground state.", "A real form can lie above another if it is made at high pressure or temperature. DFT can also misrank two forms, as r²SCAN puts rutile above anatase, and hcp Co above bcc."], "caution": "Some of these results are doubtful; see the notes after them.", "values": {"mean_surface_energy_J_per_m2": 0.28, "work_function_eV": [4.99, 5.08], "mean_tensile_surface_stress_averaged_over_directions_N_per_m": 0.6, "outer_atoms_move_out_from_slab_middle_A": [{"Te": {"least": -0.01, "greatest": 0.21}}, {"Te": 0.03}]}, "structure": {"cell": {"a": 6.638}, "sites": [["Cu", "4a", 0, 0, 0], ["Te", "8c", 0.3792, 0.3792, 0.3792]], "relaxed_in": "r²SCAN", "starting_structure": "a calculated one from the Materials Project", "slab": {"atoms": 48, "thickness_A": 11.9, "surface_cell": {"a": 6.64, "b": 14.84, "gamma": 90.0}}}, "ground_state": {"method": "r²SCAN", "program": "dft", "energy_above_hull_meV_per_atom": 56, "magnetic_order": "none"}, "notes_on_the_results": {"notes": ["Relaxing forms new Cu–Te bonds of 2.75 Å in place of severed ones.", "It moves Cu atoms by up to 1.7 Å, so the values are of a face that has rearranged, and may no longer end as it was cut.", "The atoms of so soft a crystal can stay where the learned potential left them, with forces under the limit, so the outer atoms' moves are unsure.", "Another cut of this face gives 0.26 J/m², as the mean of its two sides.", "Another cut of this face gives 0.35 J/m², as the mean of its two sides.", "Another cut of this face gives 0.33 J/m².", "The remaining notes are on the crystal's structure and ground state.", "Another structure of this formula, one built by analogy with a form of AuTe₂, in space group P2/c, lies 20 meV per atom below the crystal."]}, "run_times": {"this_property": ["The learned potential PET-OMat, first guess at the structure, which DFT may not use (12 atoms): 9 s on 4 vCPUs (AMD EPYC).", "The learned potential PET-OMat, screening and relaxations of candidate slabs, 3 runs (at most 112 atoms): from 57 s (1 face) to 4.5 min (8 faces) on 16 vCPUs, summing to 7.5 min.", "r²SCAN relaxation in a fixed cell, 8 runs (cell with vacuum): from 65 s (24 atoms, 36 k-points, 5 steps) to 8.4 min (72 atoms, 12 k-points, 15 steps) on 16 vCPUs (AMD EPYC), summing to 26 min.", "r²SCAN single point, 12 runs: from 21 s (12 atoms, 810 k-points) to 3.1 min (72 atoms, 27 k-points, cell with vacuum) on 16 vCPUs (AMD EPYC), summing to 19 min.", "Together these used 14 vCPU-hours.", "These runs were for 8 cuts of its faces together."]}}